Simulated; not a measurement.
{"formula": "V3CSe3", "space_group": "P2_1/m", "property": "magnetic ground state among collinear orders", "method": {"name": "r²SCAN", "program": "dft", "known_error": "On metals of V to Ni other than oxides and halides in our tests, it told rightly whether a magnet has a net moment or is an antiferromagnet in 82 of 96, made strong magnets' net moments 14% too large on average, and gave moments to 13 of 22 that have no magnetic order. Its competing phases and elements may have used any of our builds. Put on one zero, their energies agreed within 0.13 meV per atom in nine of ten, but about one magnetic run in fifty ended in another state."}, "notes": ["The moments are spins alone, and a site's is that within a sphere whose radius is about 0.4 of its atom's shortest bond.", "A label such as V1 counts that element's sites, in the structure's order.", "Plain r²SCAN's moments in the antiferromagnetic metals that we tested were about right where the measured ones are large, but 1 to 2 μB too high where those are about 2 μB or less. Plain r²SCAN also gives moments, small or large, to many metals that have no magnetic order."], "caution": "Some of these results are doubtful; see the notes after them.", "structure": {"cell": {"a": 6.959, "b": 3.289, "c": 10.132, "beta": 91.58}, "sites": [["V", "2e", 0.0891, 0.25, 0.4052], ["V", "2e", 0.1192, 0.25, 0.8004], ["V", "2e", 0.697, 0.25, 0.3836], ["C", "2e", 0.1101, 0.25, 0.607], ["Se", "2e", 0.1254, 0.25, 0.1476], ["Se", "2e", 0.6234, 0.25, 0.6179], ["Se", "2e", 0.6335, 0.25, 0.1424]], "relaxed_in": "r²SCAN", "starting_structure": "a calculated one from the Alexandria database"}, "values": {"magnetic_order": "antiferromagnetic", "kind_of_order_is_decided_in_this_method": true, "net_moment_μB_per_formula_unit": 0.0, "site_moments_μB": {"V1": [0.85, -0.85], "V2": [0.54, -0.54], "V3": [1.22, -1.22], "Se3": [0.07, -0.07]}, "list_of_orders": [{"order": "the ground state's order (spins opposed in all of the V1–V3 pairs at 2.72 Å, none of the V2–V3 pairs at 2.82 Å, none of the V1–V1 pairs at 2.84 Å, all of the V3–V3 pairs at 4.02 Å, all of the V2–V2 pairs at 4.78 Å and none of the V1–V3 pairs at 5.38 Å)", "energy_meV_per_magnetic_atom": -13.8}, {"order": "spins opposed in all of the V1–V3 pairs at 2.72 Å, none of the V2–V3 pairs at 2.82 Å, none of the V1–V1 pairs at 2.84 Å, all of the V3–V3 pairs at 4.02 Å, none of the V2–V2 pairs at 4.78 Å and none of the V1–V3 pairs at 5.38 Å", "energy_meV_per_magnetic_atom": -10.9}, {"order": "spins opposed in all of the V1–V3 pairs at 2.72 Å, none of the V2–V3 pairs at 2.82 Å, none of the V1–V1 pairs at 2.84 Å, none of the V3–V3 pairs at 4.02 Å, all of the V2–V2 pairs at 4.78 Å and all of the V1–V3 pairs at 5.38 Å", "energy_meV_per_magnetic_atom": -2.3}, {"order": "spins opposed in all of the V1–V3 pairs at 2.72 Å, none of the V2–V3 pairs at 2.82 Å, none of the V1–V1 pairs at 2.84 Å, none of the V3–V3 pairs at 4.02 Å, none of the V2–V2 pairs at 4.78 Å and all of the V1–V3 pairs at 5.38 Å", "energy_meV_per_magnetic_atom": 0}]}, "ground_state": {"method": "r²SCAN", "program": "dft", "energy_above_hull_meV_per_atom": 157}, "notes_on_the_results": {"notes": ["By their coarse meshes of k-points, the list's energies can be several meV off.", "Spins are opposed in all of the V1–V3 pairs at 2.73 Å and in none of the V2–V3 pairs at 2.82 Å. The spins form alternating (101) layers, 0.9 to 2.4 Å apart. The pairs that Se bridges at over 140° are V–Se–V at 5.37 Å (174°), all parallel.", "This is the lowest state found from 47 collinear starts. The list's distances and energies, per V, are from rougher runs with fewer k-points, on the structure relaxed from parallel spins. With the two compared states relaxed and with the full k-points, this state lies 14.6 meV per V below the state that parallel spins led to. Some spins of a parallel start turned over by themselves, so there is no relaxed parallel state to compare with. The list leaves out further states, from +5.5 up."]}}